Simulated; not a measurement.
{"material": "amorphous SiO₂/largely crystalline HfO₂ with an oxide layer of 75% Li and 25% Ca", "family": "dipole layers between amorphous silica and largely crystalline hafnia", "design": {"dopant": "Li", "codopant": "Ca", "share": 25}, "added_cations_1e14_per_cm2": {"Ca": 1.81, "Li": 5.44}, "method": "Learned potentials made this structure. NEP89 quenched the two films, and PET-MAD relaxed them, and then, with every mass set to 25 u, melted the middle of the stack at 5000 K, held it at 3200 K for 4.5 ps, cooled it to 1400 K in 9 ps and then to 100 K, and relaxed it. r²SCAN at 500 eV (PAW, Γ point, dipole correction) then relaxed it for up to 12 steps, towards 0.12 eV/Å. Atoms tagged 0 stayed where the potentials put them, and those tagged 2 moved as one body. The undoped stacks' and crystalline oxides' values were calculated beforehand in the DFT code, with the same PAW files. A threshold shift is the vacuum step of a blank, which is the same stack with a layer of HfO₂, less this stack's.", "check_against_measurements": "This method missed its check: for six elements, differences between mean shifts were 0.32 V off, where 0.25 was allowed and predicting no change gives 0.44. That supports a large change's direction, and not its size. The other quantities are unchecked. No measured shift was compared for Ca. No measured shift was compared for Li.", "limits": "There is no silicon channel, gate metal or fixed charge, and the layer was put at the interface by hand. The potentials have no explicit long-range electrostatics. PET-MAD's energies favour large dipoles more than r²SCAN's do, so it probably exaggerates differences between layers. The slab's free faces can set its gap. The melt's height is fixed by an assumed volume for each oxide, which the added thickness mostly repeats.", "note": "This is one small glass. Its step scatters from glass to glass by 0.6 to 1.2 V, depending on the layer, so only the mean of many is a prediction. A state's shares are as the DFT code divides it among the atoms, and another division would give other shares.", "zero_of_the_shifts": "The blank only adds HfO₂ to HfO₂, which should shift nothing, yet its vacuum step lies 0.26 ± 0.05 V from that of the stack with no layer, for an unknown cause. So the zero of these shifts is unsure by about that much, and those from the blank were mostly more negative than the measured ones.", "threshold_shift_of_all_cells_V": {"mean": -0.872, "standard_error": 0.086, "cells": 127, "mean_from_the_stack_with_no_layer": -0.613}, "r2SCAN": {"vacuum_step_hafnia_less_silica_eV": -0.368, "slab_gap_eV": 4.087, "highest_filled_state_shares": {"Si": 0.0, "O": 0.93, "Hf": 0.04, "Ca": 0.0, "Li": 0.02}, "lowest_empty_state_shares": {"Si": 0.0, "O": 0.39, "Hf": 0.6, "Ca": 0.0, "Li": 0.0}, "threshold_shift_V": -1.16, "largest_force_left_eV_per_angstrom": 0.264, "dopants": {"Ca": {"effective_coordination_number": 5.48, "oxygen_bond_angstrom": 2.334, "share_of_its_oxygens_on_Si": 0.9, "share_of_its_oxygens_on_Hf": 0.3}, "Li": {"effective_coordination_number": 3.25, "oxygen_bond_angstrom": 1.929, "share_of_its_oxygens_on_Si": 0.72, "share_of_its_oxygens_on_Hf": 0.44}}, "Si_O_Si_bridges": 41, "oxygens_on_one_Si": 14, "O_O_bonds": 0}, "structure_from_the_learned_potentials": {"cell_angstrom": [10.5, 10.5, 28.0], "elements": "Si O O O O O O O O O Si O Si O O Si Si Si O O O O Si O O O O O Si O O Si O O O Si Si O O O O O O O O Si O Si O O Si Si Si O Si Si Si Si O O Si O O Si O O O Si O O Si O O O Hf Hf Hf O O Hf Hf O O O O Hf O O O Hf O O Hf O O O Hf O O Hf Hf Hf O Hf O O O O Hf O Hf O O O Hf Hf O O O O Hf O Hf O Hf O O O O Hf O O O O O O O Hf O O O O Hf Hf Ca Li Li O Li O Li O Ca O O Li Li", "tags": "1011111110001011000010010010010011111100010010001011111110001100110001112112111111112222111212121212212112212222211121222121221212221121112112221111111111111", "positions_angstrom": [[4.899, 5.142, 12.302], [1.604, 3.578, 8.843], [9.249, 1.464, 9.88], [0.387, 0.129, 11.506], [4.219, 5.908, 10.993], [7.905, 9.9, 10.286], [0.547, 2.715, 11.346], [5.09, 3.559, 12.062], [5.356, 9.726, 10.831], [5.848, 6.997, 9.206], [1.526, 3.075, 7.31], [8.261, 9.441, 5.578], [9.946, 1.458, 11.389], [1.726, 1.472, 7.244], [9.785, 4.594, 9.16], [0.362, 4.224, 12.034], [8.939, 3.014, 6.225], [4.393, 4.19, 7.252], [9.164, 0.213, 7.702], [5.529, 4.785, 6.193], [1.164, 9.206, 15.485], [5.599, 0.946, 6.407], [9.341, 0.075, 6.084], [8.735, 9.533, 15.25], [7.541, 5.536, 7.763], [2.897, 3.779, 6.646], [1.773, 8.832, 12.845], [0.413, 10.182, 5.822], [8.28, 0.438, 9.022], [10.215, 7.646, 14.017], [4.138, 5.215, 8.484], [7.196, 8.347, 6.211], [1.207, 5.132, 10.916], [9.257, 4.754, 11.734], [2.204, 6.961, 14.709], [1.48, 9.461, 11.38], [1.695, 7.978, 8.963], [3.755, 5.261, 13.485], [1.435, 9.415, 8.062], [3.192, 10.084, 6.174], [8.231, 4.339, 5.521], [2.808, 9.981, 10.633], [5.116, 2.912, 7.947], [6.744, 0.899, 8.737], [8.263, 6.477, 10.026], [7.1, 5.345, 6.203], [7.702, 2.66, 7.248], [7.386, 6.855, 8.707], [3.282, 7.634, 9.128], [7.171, 6.848, 5.523], [0.839, 5.018, 9.345], [4.361, 6.465, 9.5], [1.253, 8.191, 14.245], [6.324, 5.795, 12.65], [4.218, 0.037, 9.988], [8.56, 4.805, 10.199], [6.782, 10.061, 11.529], [1.708, 10.411, 6.806], [7.702, 8.119, 7.74], [9.097, 1.572, 5.433], [3.533, 6.041, 14.872], [4.89, 6.767, 15.306], [4.488, 10.1, 8.403], [6.295, 1.896, 7.545], [1.107, 6.448, 8.554], [7.269, 9.102, 12.746], [5.653, 8.899, 6.228], [4.717, 10.113, 6.794], [10.487, 3.394, 6.736], [4.118, 1.606, 10.191], [9.006, 7.889, 15.156], [3.3, 5.117, 16.226], [4.716, 5.969, 22.567], [1.138, 6.07, 18.805], [2.412, 7.575, 18.563], [6.155, 9.472, 21.04], [7.651, 4.203, 18.398], [9.595, 7.654, 16.692], [0.929, 4.167, 16.877], [7.858, 0.693, 18.486], [10.319, 9.817, 16.855], [5.846, 1.901, 14.88], [8.927, 2.476, 18.953], [7.848, 6.984, 14.632], [2.275, 5.971, 22.516], [0.905, 2.471, 21.035], [9.967, 9.471, 22.567], [5.04, 0.722, 20.749], [8.797, 3.9, 16.812], [5.379, 2.21, 16.877], [1.127, 0.986, 16.955], [10.289, 7.721, 20.752], [7.018, 0.173, 14.418], [5.041, 7.72, 20.754], [7.299, 3.874, 10.263], [10.291, 4.222, 20.751], [8.033, 7.589, 18.484], [2.275, 2.472, 22.508], [5.681, 9.446, 15.01], [8.821, 4.22, 22.144], [6.158, 2.471, 21.045], [5.137, 6.08, 17.253], [9.967, 5.97, 22.567], [5.468, 9.341, 17.024], [6.398, 5.961, 18.946], [5.04, 4.22, 20.753], [2.316, 0.719, 20.553], [9.171, 0.974, 16.858], [0.906, 5.972, 21.041], [2.275, 9.475, 22.514], [3.568, 4.219, 22.141], [7.526, 2.474, 22.523], [7.568, 4.216, 20.56], [6.422, 9.54, 18.912], [2.373, 4.339, 18.236], [10.201, 2.623, 17.408], [7.568, 0.726, 20.56], [6.376, 2.312, 18.753], [7.567, 7.721, 20.559], [4.716, 9.47, 22.564], [3.569, 0.719, 22.138], [4.15, 0.39, 17.369], [6.155, 5.97, 21.043], [5.973, 4.207, 17.021], [3.57, 7.719, 22.142], [7.525, 9.474, 22.514], [1.452, 9.429, 18.642], [2.318, 4.222, 20.554], [0.937, 8.291, 10.366], [8.82, 7.72, 22.143], [9.969, 2.47, 22.564], [10.289, 0.72, 20.749], [8.878, 5.845, 18.622], [6.629, 7.616, 17.071], [4.716, 2.468, 22.567], [3.681, 5.866, 18.683], [6.704, 0.56, 16.793], [2.488, 0.945, 18.345], [7.526, 5.972, 22.516], [1.222, 2.58, 18.951], [3.968, 8.06, 17.462], [2.318, 7.72, 20.558], [0.905, 9.471, 21.039], [8.821, 0.72, 22.143], [7.356, 3.317, 12.547], [5.396, 3.009, 10.246], [4.931, 1.988, 13.052], [9.051, 9.453, 18.505], [10.097, 5.654, 17.222], [3.567, 2.732, 17.84], [2.408, 2.402, 10.382], [6.473, 0.904, 12.465], [8.219, 6.986, 12.443], [8.958, 1.7, 12.602], [0.693, 4.338, 13.534], [6.142, 7.557, 14.25], [1.398, 4.419, 15.114]]}, "structure_after_r2SCAN": {"cell_angstrom": [10.5, 10.5, 28.0], "elements": "Si O O O O O O O O O Si O Si O O Si Si Si O O O O Si O O O O O Si O O Si O O O Si Si O O O O O O O O Si O Si O O Si Si Si O Si Si Si Si O O Si O O Si O O O Si O O Si O O O Hf Hf Hf O O Hf Hf O O O O Hf O O O Hf O O Hf O O O Hf O O Hf Hf Hf O Hf O O O O Hf O Hf O O O Hf Hf O O O O Hf O Hf O Hf O O O O Hf O O O O O O O Hf O O O O Hf Hf Ca Li Li O Li O Li O Ca O O Li Li", "tags": "1011111110001011000010010010010011111100010010001011111110001100110001112112111111112222111212121212212112212222211121222121221212221121112112221111111111111", "positions_angstrom": [[4.97, 5.166, 12.117], [1.604, 3.578, 8.843], [9.185, 1.438, 9.974], [0.339, 0.071, 11.536], [4.176, 6.046, 10.967], [7.891, 9.773, 10.109], [0.534, 2.668, 11.364], [5.021, 3.606, 11.768], [5.302, 9.648, 10.809], [5.848, 6.997, 9.206], [1.526, 3.075, 7.31], [8.261, 9.441, 5.578], [9.944, 1.424, 11.443], [1.726, 1.472, 7.244], [9.809, 4.591, 9.085], [0.34, 4.195, 11.989], [8.939, 3.014, 6.225], [4.393, 4.19, 7.252], [9.164, 0.213, 7.702], [5.529, 4.785, 6.193], [1.718, 9.431, 15.354], [5.599, 0.946, 6.407], [9.341, 0.075, 6.084], [9.201, 9.998, 14.857], [7.541, 5.536, 7.763], [2.897, 3.779, 6.646], [2.183, 9.094, 12.705], [0.413, 10.182, 5.822], [8.28, 0.438, 9.022], [10.624, 7.962, 13.834], [4.138, 5.215, 8.484], [7.196, 8.347, 6.211], [1.195, 5.112, 10.891], [9.25, 4.684, 11.64], [2.495, 7.103, 14.428], [1.55, 9.548, 11.297], [1.707, 7.99, 8.943], [4.0, 5.308, 13.42], [1.435, 9.415, 8.062], [3.192, 10.084, 6.174], [8.231, 4.339, 5.521], [2.721, 10.185, 10.407], [5.116, 2.912, 7.947], [6.744, 0.899, 8.737], [8.3, 6.45, 9.981], [7.1, 5.345, 6.203], [7.702, 2.66, 7.248], [7.386, 6.855, 8.707], [3.299, 7.671, 9.031], [7.171, 6.848, 5.523], [0.847, 5.026, 9.318], [4.351, 6.506, 9.453], [1.66, 8.449, 14.094], [6.476, 5.656, 12.381], [4.251, 0.044, 9.956], [8.568, 4.775, 10.105], [6.805, 9.955, 11.391], [1.708, 10.411, 6.806], [7.702, 8.119, 7.74], [9.097, 1.572, 5.433], [3.948, 6.368, 14.604], [5.24, 7.266, 14.809], [4.488, 10.1, 8.403], [6.295, 1.896, 7.545], [1.119, 6.46, 8.547], [7.361, 8.946, 12.471], [5.653, 8.899, 6.228], [4.717, 10.113, 6.794], [10.487, 3.394, 6.736], [4.29, 1.608, 10.255], [9.381, 8.346, 14.88], [3.873, 5.646, 16.055], [5.21, 6.634, 22.093], [1.608, 6.735, 18.34], [2.866, 8.238, 18.08], [6.649, 10.137, 20.566], [8.167, 4.853, 17.91], [9.993, 8.221, 16.412], [1.42, 4.86, 16.448], [8.371, 1.354, 18.026], [10.797, 10.405, 16.478], [6.509, 2.579, 14.464], [9.442, 3.132, 18.417], [8.22, 7.379, 14.482], [2.769, 6.636, 22.042], [1.399, 3.136, 20.561], [10.461, 10.136, 22.093], [5.534, 1.387, 20.275], [9.273, 4.548, 16.305], [5.862, 2.892, 16.473], [1.623, 1.566, 16.445], [10.783, 8.386, 20.278], [7.571, 0.834, 14.142], [5.536, 8.385, 20.28], [7.326, 3.834, 10.098], [10.785, 4.887, 20.277], [8.495, 8.216, 18.037], [2.769, 3.136, 22.034], [6.164, 10.09, 14.667], [9.315, 4.884, 21.67], [6.652, 3.136, 20.571], [5.603, 6.744, 16.868], [10.461, 6.635, 22.093], [5.908, 10.021, 16.628], [6.892, 6.625, 18.485], [5.535, 4.885, 20.279], [2.81, 1.384, 20.079], [9.658, 1.569, 16.345], [1.4, 6.637, 20.567], [2.769, 10.14, 22.04], [4.063, 4.883, 21.667], [8.02, 3.138, 22.049], [8.063, 4.881, 20.086], [6.913, 10.212, 18.462], [2.87, 4.989, 17.822], [10.694, 3.272, 16.844], [8.062, 1.391, 20.086], [6.873, 2.963, 18.291], [8.062, 8.386, 20.085], [5.21, 10.135, 22.09], [4.063, 1.384, 21.664], [4.612, 1.076, 16.898], [6.649, 6.634, 20.569], [6.47, 4.868, 16.59], [4.064, 8.384, 21.668], [8.019, 10.139, 22.04], [1.899, 10.104, 18.232], [2.813, 4.887, 20.08], [1.025, 8.291, 10.388], [9.314, 8.385, 21.669], [10.463, 3.134, 22.09], [10.783, 1.385, 20.275], [9.351, 6.472, 18.244], [7.058, 8.288, 16.642], [5.21, 3.133, 22.093], [4.155, 6.581, 18.329], [7.19, 1.215, 16.369], [2.946, 1.609, 17.878], [8.02, 6.637, 22.042], [1.682, 3.212, 18.451], [4.432, 8.702, 16.991], [2.812, 8.385, 20.084], [1.4, 10.136, 20.565], [9.315, 1.385, 21.669], [7.267, 3.463, 12.477], [5.533, 3.083, 10.042], [4.919, 1.789, 12.123], [9.536, 10.116, 18.083], [10.667, 6.342, 16.974], [4.071, 3.368, 17.479], [2.569, 2.466, 10.378], [6.646, 0.915, 12.151], [8.295, 6.942, 12.361], [9.022, 1.654, 12.742], [0.653, 4.359, 13.485], [6.564, 8.319, 14.1], [1.448, 5.329, 14.643]]}, "run_times": ["melt and quench of 2 cells with the learned potential PET-MAD, 64 runs (157 atoms): 1,968 to 5,883 s each on 4 vCPUs (AMD EPYC, Intel Xeon).", "r²SCAN relaxation, 127 runs (157 atoms): 94 to 970 s each on 16 vCPUs (AMD EPYC, Intel Xeon).", "HSE06 single point, 4 runs (157 atoms): 369 to 795 s each on 16 vCPUs (AMD EPYC, Intel Xeon)."]}